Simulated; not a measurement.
{"step": "Ga• + H₂O → Ga–OH + H", "site": "a dangling bond on Ga, backed by three As", "place": "1.0 Å into the GaAs from interface 2, the lower (110) face of GaAs under HfO₂", "stack": "HfO₂ on GaAs(110)", "series": ["a molecule that passivates one dangling bond and frees an H atom (at H104, a dangling bond on Ga, backed by three As) in a stack of HfO₂ on GaAs(110), by the molecule", "the step X• + H₂O → X–OH + H (X is the site's own atom), at the dangling bonds in a stack of HfO₂ on GaAs(110)"], "model": "The clean cell has 217 atoms and is 11.3 × 12.0 Å in the plane. It repeats 16 Å of GaAs and 11 Å of amorphous HfO₂, with no vacuum. The cell is a periodic stack of 16 Å of GaAs(110), at its own r²SCAN lattice in the plane, and 11 Å of amorphous HfO₂, of about 9.7 g/cm³. The channel's two faces have 10 As–Hf, 10 Ga–O, 2 Ga–H and 2 As–H bonds. The film has just enough oxygen to close every shell. The learned potentials NEP89 and PET-MAD melted the film and cooled it over about 160 ps, with restraints that kept the faces' chosen bonds, the layers and a small dipole, and kept it from crystallising. It was chosen from several such quenches for a clean gap and a weak field in the channel, in r²SCAN. r²SCAN made and undid 12 defects in it, to let it settle, and relaxed its atoms and its period. A real interface has many local structures, and this is only one model. Its faces' As was allowed to bond to the film's metal but not to O, which sets a large dipole. One As atom there is threefold. In HSE06 the film's bands, and probably its defects' levels with them, lie 1.1 eV lower against the channel than on a cation-terminated (001) face, and the barrier for electrons is 1.0 eV in place of 2.1.", "method": "Plane-wave PAW DFT in our DFT code, with waves that fade out about a cutoff of 510 eV and end at 561, the one k-point (¼, ¼, ¼) and 0.01 eV of Gaussian smearing. A model of springs sketched routes for this step, with its possible partners and the sides from which they meet. A learned potential followed those, and proposed 3 routes. The meta-GGA r²SCAN took a single point at each one's top, and relaxed the ends of each, with all atoms free in a fixed lattice. It ran a climbing-image nudged elastic band of five inner images on 1 of them. The screened hybrid HSE06 then relaxed that route's ends and band again. The values in the double range-separated hybrid HISS and the long-range corrected hybrid LC-ωPBE are single points on HSE06's structures. The values in r²SCAN+rVV10 and the GGA RPBE are single points on r²SCAN's structures. The periodic images of each stage's fitted dipole are removed by this study's own model of layered dielectrics. Every functional's start, top and end were solved with a search for lower electronic states. This is one step at one site of one model, and another mechanism can be lower. The energies have no vibrations, tunnelling or temperature.", "known_errors": "Against 10 measured activation energies of H₂'s reaction with dangling bonds and of the H's loss, with zero-point terms, HSE06 was 0.35 eV off on average (16% of their size). That missed our marks, but beat predicting no change between like cases. The others' mean misses were: HISS 0.36 eV (17%), r²SCAN 0.39 eV (18%). At the Si and Ge of a channel, its barriers counted from H₂ in the gas were on average 0.33 eV too low (21%), and its energies to free an H atom 0.48 eV too high (18%). Some of the measured barriers count from H₂ dissolved in the oxide, which could move that first error by 0.1 eV (6%) either way. Those are all in Si, SiGe, SiC or SiO₂, and no other material's, passivant's or step's energy was checked. In 162 cases drawn at random, a wider search from another seed found a top over 0.1 eV lower in r²SCAN for 11, by up to 1.05 eV (65% of its barrier). In 124 cases, VASP's r²SCAN barrier on the same structures differed by 0.01 eV on average (0.9%). A site alone was relaxed once from the clean stack's structure, with no search for lower forms. ", "notes": ["In HSE06 and r²SCAN the H that is given off ends bonded to As9, and not as a free atom.", "In r²SCAN another route's start, with the reactants placed otherwise, lies 0.27 eV under this one's, so the barrier from there is that much higher."], "conventions": "The reaction energy is the end's less the start's. Each is this route's own local minimum, with the reactants or the products side by side, and their lowest form can lie well under it. Atoms keep their numbers in the clean stack, but for added ones and the site's own H, which follow those, and z runs across the layers. Each near atom is given in one periodic image, so a bond may cross the cell's edge. An IAO charge is an atom's charge in our DFT code's intrinsic atomic orbitals.", "bonds_in_HSE06": {"broken": ["O218–H220"], "formed": ["As9–H220", "Hf184–O218"]}, "reverse_barrier_eV": {"HSE06": 0.92, "HISS": 1.13, "LC-ωPBE": 1.27, "r²SCAN": 0.87, "r²SCAN+rVV10": 0.85, "RPBE": 0.57}, "agreement_of_the_functionals": {"spread_of_the_barrier": "0.29 eV, or 57% of HSE06's barrier", "all_give_the_reaction_energy_one_sign": true}, "paths": {"HSE06": {"distance_along_it_angstrom": [0.0, 0.83, 1.55, 2.41, 3.27, 3.91, 4.68], "uncorrected_energy_eV": [0.0, 0.19, 0.51, 0.04, -0.13, -0.23, -0.4], "lengths_angstrom": {"Ga2–O218": [2.14, 2.11, 1.97, 1.9, 1.9, 1.9, 1.9], "As9–H220": [2.6, 2.38, 1.75, 1.53, 1.51, 1.52, 1.52], "Hf184–O218": [2.91, 2.91, 2.75, 2.42, 2.37, 2.38, 2.36], "O218–H220": [0.98, 0.99, 1.36, 2.25, 2.78, 2.91, 3.17]}}, "r²SCAN": {"distance_along_it_angstrom": [0.0, 0.87, 1.53, 2.45, 3.15, 3.95, 4.69], "uncorrected_energy_eV": [0.0, 0.18, 0.41, -0.04, -0.18, -0.33, -0.45], "lengths_angstrom": {"Ga2–O218": [2.15, 2.15, 1.98, 1.9, 1.9, 1.91, 1.9], "As9–H220": [2.63, 2.44, 1.77, 1.52, 1.51, 1.52, 1.52], "Hf184–O218": [2.89, 2.83, 2.73, 2.42, 2.39, 2.37, 2.36], "O218–H220": [0.98, 0.99, 1.35, 2.29, 2.74, 3.02, 3.17]}}}, "hydrogen's_vibrations_in_r²SCAN": {"moving_atoms_with_all_others_held": ["H220"], "harmonic_modes_per_cm": {"start": [590, 1143, 3338], "top": ["880i", 901, 1045], "end": [554, 580, 2138]}, "zero_point_energy_to_add_eV": {"barrier": {"H": -0.194, "D": -0.137}, "reverse_barrier": {"H": -0.082, "D": -0.058}, "reaction_energy": {"H": -0.111, "D": -0.079}}}, "electrons_in_HSE06": {"gap of GaAs, eV": 1.25, "start": {"iao_charges": {"O218": -0.64, "H219": 0.4, "H220": 0.39, "Ga2": 0.3}, "hirshfeld_spins": {"Ga8": 0.27, "Hf187": 0.11, "As20": 0.11, "As7": 0.06}, "localised orbitals over the valence edge of GaAs": [{"eV": 1.13, "spin": "up", "filling": 1.0, "largest_shares": {"Ga8": 0.25, "As20": 0.11, "Hf187": 0.07, "O107": 0.07}}]}, "top": {"iao_charges": {"O218": -0.69, "H219": 0.38, "H220": 0.18, "Ga2": 0.35}, "hirshfeld_spins": {"Ga10": 0.3, "As9": 0.17, "As22": 0.09, "O108": 0.06}, "localised orbitals over the valence edge of GaAs": [{"eV": 0.86, "spin": "up", "filling": 1.0, "largest_shares": {"Ga10": 0.28, "As9": 0.14, "As22": 0.1, "H220": 0.08}}, {"eV": 1.79, "spin": "down", "filling": 0.0, "largest_shares": {"Ga10": 0.22, "As9": 0.1, "As22": 0.07, "H220": 0.06}}]}, "end": {"iao_charges": {"O218": -0.76, "H219": 0.38, "H220": 0.0, "Ga2": 0.39}, "hirshfeld_spins": {"Ga8": 0.27, "Hf187": 0.12, "As20": 0.12, "As7": 0.08}, "localised orbitals over the valence edge of GaAs": [{"eV": 0.82, "spin": "up", "filling": 1.0, "largest_shares": {"Ga8": 0.26, "As20": 0.12, "As7": 0.08, "Hf187": 0.08}}, {"eV": 1.76, "spin": "down", "filling": 0.0, "largest_shares": {"Ga8": 0.19, "As20": 0.08, "As7": 0.06, "O107": 0.05}}]}}, "ends_in_HSE06": {"start": [{"atom": "O218", "bonds_angstrom": {"H219": 0.972, "H220": 0.979, "Ga2": 2.142}, "bond_angles_degrees": [102.6, 111.8, 116.7]}, {"atom": "H219", "bonds_angstrom": {"O218": 0.972}}, {"atom": "H220", "bonds_angstrom": {"O218": 0.979}}, {"atom": "Ga2", "bonds_angstrom": {"O218": 2.142, "As14": 2.439, "As1": 2.45, "As3": 2.46}, "bond_angles_degrees": [88.6, 106.8, 108.6, 111.9, 115.5, 123.1]}], "end": [{"atom": "O218", "bonds_angstrom": {"H219": 0.96, "Ga2": 1.899, "Hf184": 2.36}, "bond_angles_degrees": [108.0, 110.0, 140.2]}, {"atom": "H219", "bonds_angstrom": {"O218": 0.96}}, {"atom": "H220", "bonds_angstrom": {"As9": 1.516}}, {"atom": "Ga2", "bonds_angstrom": {"O218": 1.899, "As1": 2.481, "As14": 2.487, "As3": 2.491}, "bond_angles_degrees": [99.8, 105.7, 108.8, 111.2, 115.1, 116.6]}]}, "near_atoms_in_HSE06_angstrom": {"start": {"H220": [-0.42, -0.02, -0.22], "O218": [-0.97, 0.79, -0.23], "H219": [-0.31, 1.5, -0.09], "As9": [1.91, -0.9, 0.53], "O153": [-0.66, -0.78, -2.57], "O132": [0.68, 1.84, -2.09], "Ga2": [-2.56, 0.89, 1.2], "Ga19": [0.69, -0.95, 2.7], "Ga8": [3.27, 1.23, 0.57], "As14": [-0.89, 0.98, 2.97], "Hf184": [-1.03, 1.32, -3.09], "As7": [1.66, 3.21, 0.71], "O209": [-2.82, 1.49, -2.18], "Hf200": [-1.84, -2.39, -2.52], "O105": [-1.82, -3.42, -0.73], "O186": [2.65, -0.57, -3.08], "Hf113": [1.0, -1.47, -3.68], "O118": [-1.24, 3.31, -2.24], "O138": [0.29, -3.13, -2.75], "As3": [-4.0, -1.07, 0.8], "Ga24": [0.46, 3.06, 2.87], "O167": [-3.52, -1.31, -2.38], "Ga10": [3.45, -2.78, 0.93], "Hf170": [0.58, 3.99, -1.88], "As1": [-3.91, 2.92, 0.92], "Hf214": [-3.22, 3.54, -1.77], "Ga28": [-2.32, 1.03, 4.98], "Ga13": [-5.21, -0.92, 2.95], "Ga18": [-5.27, 2.93, 2.98]}, "top, those over 0.1 Å from the start": {"H220": [0.0, 0.0, 0.0], "H219": [-0.51, 1.63, -0.1], "As9": [1.48, -0.77, 0.53], "Ga2": [-2.51, 0.89, 1.04], "Ga19": [0.51, -0.88, 2.78], "Ga8": [2.88, 1.23, 0.58], "As14": [-1.01, 1.06, 2.97], "Hf184": [-1.0, 1.27, -2.99], "As7": [1.62, 3.34, 0.75], "O186": [2.7, -0.6, -2.99], "Ga10": [3.49, -2.62, 0.77], "Ga13": [-5.27, -0.93, 2.86]}, "end, those over 0.1 Å from the start": {"H220": [1.26, -1.11, -0.31], "O218": [-1.19, 0.88, -0.53], "H219": [-0.3, 0.91, -0.17], "As9": [2.19, -0.81, 0.85], "Ga2": [-2.47, 0.93, 0.88], "Ga19": [0.56, -0.92, 2.81], "Ga8": [3.38, 1.47, 0.55], "As14": [-0.94, 1.03, 2.84], "Hf184": [-1.04, 1.24, -2.86], "O209": [-2.91, 1.55, -2.2], "Ga10": [3.55, -2.88, 0.97]}}, "run_times": ["r²SCAN relaxation in our DFT code (217 atoms): 143 s on 16 vCPUs (AMD EPYC).", "r²SCAN single point with a search for lower states in our DFT code, 5 runs (216 to 219 atoms): 274 to 1,406 s each on 32 vCPUs (AMD EPYC, Intel Xeon).", "sketches of the reaction's routes from a model of springs: 5 s on 2 vCPUs (AMD EPYC).", "searches for saddles and their ends with a learned potential, and not DFT (219 atoms): 106 s on one shared H100.", "r²SCAN single point in our DFT code, 3 runs (219 atoms): 82 to 163 s each on 32 vCPUs (AMD EPYC).", "r²SCAN relaxation of a reaction's end in our DFT code, 7 runs (216 to 219 atoms): 213 to 1,209 s each on 32 vCPUs (AMD EPYC, Intel Xeon).", "r²SCAN elastic band in our DFT code (219 atoms): 2,813 s on 32 vCPUs (AMD EPYC).", "HSE06 relaxation in our DFT code (217 atoms): 416 s on 32 vCPUs (AMD EPYC).", "HSE06 single point with a search for lower states in our DFT code, 5 runs (216 to 219 atoms): 64 to 100 s each on one H100.", "HSE06 relaxation of a reaction's end in our DFT code, 2 runs (219 atoms): 41 to 45 s each on one H100.", "HSE06 elastic band in our DFT code (219 atoms): 617 s on one H100.", "HSE06 relaxation of a reaction's end in our DFT code (216 atoms): 1,020 s on 32 vCPUs (Intel Xeon).", "HISS single point with a search for lower states in our DFT code, 4 runs (216 to 219 atoms): 79 to 109 s each on one H100.", "HISS single point with a search for lower states in our DFT code (217 atoms): 97 s on one H200.", "RPBE single point with a search for lower states in our DFT code, 5 runs (216 to 219 atoms): 167 to 268 s each on 32 vCPUs (AMD EPYC, Intel Xeon).", "r²SCAN+rVV10 single point with a search for lower states in our DFT code, 5 runs (216 to 219 atoms): 193 to 383 s each on 32 vCPUs (AMD EPYC, Intel Xeon).", "LC-ωPBE single point with a search for lower states in our DFT code, 4 runs (216 to 219 atoms): 147 to 221 s each on one H100.", "LC-ωPBE single point with a search for lower states in our DFT code (217 atoms): 142 s on one H200.", "r²SCAN displacements of hydrogen in our DFT code, 3 runs (219 atoms): 285 to 617 s each on 32 vCPUs (AMD EPYC, Intel Xeon)."]}